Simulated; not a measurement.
{"formula": "Ca2C2I", "space_group": "P-1", "property": "optical response and colour of a metal", "method": {"name": "r²SCAN", "program": "dft", "known_error": "In our tests on 21 metals, its reflectance near 633 nm missed the measured one by 4 percentage points in the median, but by 19 to 28 in copper, TiN and AuAl₂, and in an earlier test by 38 in VN."}, "notes": ["The spectrum is that of independent particles, without local fields or spin–orbit coupling. The free electrons' damping isn't calculated, but taken as 0.1 eV. The transitions between bands are smeared by 0.1 eV, and their lifetimes, which would smooth peaks and dips, are left out.", "A reflectance is a flat surface's at normal incidence, and the colour is that of its mirror reflection in daylight. They and ε are means over polarisations. The film is free-standing and has that mean ε, and the sunlight is AM1.5G. The sphere is far smaller than the wavelength, and a value for a range is a mean over photon energy. The dip is the lowest clear local minimum from 390 to 750 nm, and its place is only rough.", "The lowest plasmon is taken as the first energy at which ε₁ rises through zero with an ε₂ under 2, or under 5 if that zero is sharp. The strongest peak of energy loss can lie far higher."], "values": {"unscreened_plasma_energy_of_free_electrons_eV": 1.87, "least_unscreened_plasma_energy_over_polarisations_eV": 0.81, "polarisation_of_plasmon_and_onset": "in the direction in which the crystal conducts best", "lowest_plasmon_eV": 1.52, "interband_onset_eV": null, "width_of_clear_window_above_plasmon_eV": 0.0, "reflectance_percent": {"450 nm": 12, "550 nm": 11, "633 nm": 12, "650 nm": 13}, "permittivity_at_633_nm": {"ε1": 2.4, "ε2": 1.2}, "dip_in_reflectance": {"wavelength_nm": 580, "reflectance_percent": 11}, "interband_ε2": {"0.5 eV": 14, "0.75 eV": 5.8, "1 eV": 3.8, "1.25 eV": 4.9, "1.5 eV": 3.2, "2 eV": 1.1, "3 eV": 2.0, "5 eV": 1.7}, "colour_CIELAB": {"L*": 40, "a*": 1, "b*": -2, "C*": 2}, "sunlight_absorbed_by_an_opaque_piece_percent": 76, "daylight_through_a_10_nm_film_percent": 85, "width_of_hyperbolic_range_eV": 0.59, "absorption_of_a_small_sphere_in_water_um2_per_um3": {"400 to 700 nm": 9.1, "700 to 1350 nm": 16}, "mean_interband_ε2_from_800_to_2500_nm": 5.4}, "structure": {"cell": {"a": 4.227, "b": 7.338, "c": 7.648, "alpha": 78.25, "beta": 77.11, "gamma": 87.54}, "sites": [["Ca", "2i", 0.0073, 0.3452, 0.3361], ["Ca", "2i", 0.3361, 0.1163, 0.6988], ["C", "2i", 0.1322, 0.9791, 0.4465], ["C", "2i", 0.4069, 0.4343, 0.4978], ["I", "2i", 0.2634, 0.7385, 0.0109]], "relaxed_in": "r²SCAN", "starting_structure": "a calculated one from the Open Quantum Materials Database"}, "ground_state": {"method": "r²SCAN", "program": "dft", "energy_above_hull_meV_per_atom": 37, "magnetic_order": "none"}, "notes_on_the_results": {"notes": ["The free electrons' plasma energy is 1.87 eV (2.4 at 11° from b, 2.0 at 14° from a and 0.8 nearly perpendicular to the ab plane). The plasmon is given for light polarised in the direction in which the crystal conducts best. With the transitions between bands, the lowest plasmon lies at 1.52 eV, where that polarisation's ε₁ rises through zero and ε₂, with the free electrons' part, is 1.8.", "Up to 8 eV, the mean ε₂ of the transitions between bands has local peaks of 18 at 0.4 eV, 2.0 at 3.1 eV and 6.4 at 6.6 eV. For light polarised in the direction in which the crystal conducts best, the ε₂ of the transitions between bands is already over 1 at 0.3 eV, the lowest energy that is looked at, so no onset is given. But it falls under 1 higher up. Counting only energies below 5 eV, it stays there longest from 4.21 eV, and that stretch ends at 4.52 eV. It is over 1 at the plasmon, so no clear window, in which it would stay under 1, opens there.", "At 633 nm, depending on the polarisation, the reflectance runs from 6 to 16%, a contrast of 10 points.", "Between 0.5 and 5 eV, a small sphere of it in water absorbs with its most prominent peak at 1.66 eV, where its cross-section for each volume is 22 μm² per μm³ and ε is −2.4 + 3.1i for the polarisation that absorbs most. The sphere's plasmon needs ε₁ near −3.5 and a small ε₂.", "From 0.51 eV to 1.10 eV the crystal is hyperbolic: ε₁ is negative for one polarisation and positive for another, and in both larger in size than ε₂. The loss matters least at 0.68 eV, where ε is −16 + 9.4i at 36° from a and 4.8 + 0.94i nearly perpendicular to the ab plane. Its lower end is set by the negative ε₁, and just beyond it ε is −29 + 31i at 43° from b. Its upper end is set by the negative ε₁, and just beyond it ε is −3.4 + 3.4i at 17° from b."]}, "run_times": {"this_property": ["r²SCAN single point with independent-particle optics (10 atoms, 300 k-points, 75-point k-mesh for the optics, 130 bands, k·p interpolation between the k-points): 64 s on 16 vCPUs (Intel Xeon)."]}}